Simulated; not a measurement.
{"formula": "Al2O3", "space_group": "R-3c", "property": "sound speeds, the Debye temperature, and rough estimates of the thermal conductivity", "method": {"name": "Christoffel's equation for sound, starting from the crystal as relaxed in RPBE", "program": "dft", "run_in": "RPBE", "by_quantity": ["Debye temperature, longitudinal speed of sound, transverse speed of sound: RPBE, from the elastic constants"], "in_general": "The elastic constants, from strained cells in the ground state's own method, give the speeds and the Debye temperature. Cahill's model gives the conductivity of a glass, and Slack's formula a rough one for the crystal, with no scattering calculated and the anharmonicity guessed from Poisson's ratio. In our test on 51 measured crystals, with r²SCAN's elastic constants, Slack's was typically off by a factor of 2.6, either way. The ground state's own program gives the stresses. Our own scripts fit the elastic constants to them, and apply the published formulas."}, "structure": {"cell": {"a": 4.843, "c": 13.226}, "sites": [["Al", "12c", 0, 0, 0.1479], ["O", "18e", 0.3063, 0, 0.25]], "relaxed_in": "RPBE", "starting_structure": "a measured one from the Crystallography Open Database"}, "values": {"longitudinal_sound_speed_of_a_polycrystal_in_km/s": 10.33, "shear_sound_speed_of_a_polycrystal_in_km/s": 6.06, "Debye_mean_of_the_sound_speeds_in_km/s": 6.69, "highest_sound_speed_in_any_direction_in_km/s": 10.75, "lowest_sound_speed_in_any_direction_in_km/s": 5.39, "acoustic_impedance_of_a_polycrystal_in_MRayl": 39.1, "Debye_temperature_from_the_elastic_constants_in_K": 959, "least_lattice_thermal_conductivity_at_300_K_by_Cahill's_model_in_W/(m_K)": 1.75, "lattice_thermal_conductivity_at_300_K_by_Slack's_formula_in_W/(m_K)": 41.5}, "notes_on_the_results": {"notes": ["Sound, from the elastic constants by the DFT code's RPBE: in a polycrystal 10.33 km/s lengthwise and 6.06 in shear, from a bulk modulus of 219 GPa, a shear modulus of 139 GPa and a density of 3.78 g/cm³. Its acoustic impedance is 39.1 MRayl.", "The three waves' speeds in km/s are 10.65, 6.41 and 5.39 along a; 10.73, 5.69 and 5.69 along c. Over all directions they range from 5.39 to 10.75.", "Debye temperature: 959 K, from a mean speed of 6.69 km/s, which is over the single crystal's directions and weights the slowest waves most.", "Cahill's model gives 1.75 W/(m K) at 300 K for the conductivity that its lattice would have as a glass, which is roughly the least that it could have.", "Slack's formula gives 41 W/(m K) at 300 K, for 10 atoms in the primitive cell and a Grüneisen parameter of 1.44, which is only guessed from Poisson's ratio, 0.24. No scattering of phonons was calculated."]}, "run_times": {"this_calculation": ["RPBE relaxation in a fixed cell for the elastic constants, 4 runs (10 atoms, 6×6×6 k-mesh, 5 steps): 15 to 35 s each on 4 vCPUs (Intel Xeon), summing to 2.0 min."]}}